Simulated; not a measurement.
{"formula": "Ag3VS4", "space_group": "Pmn2_1", "property": "relaxed structure and formation energy", "method": {"name": "r²SCAN", "program": "dft", "known_error": "On compounds other than oxides and halides in our tests, it missed measured formation enthalpies by 0.06 eV per atom and volumes by 1.6% on average. Its competing phases and elements may have used any of our builds. Put on one zero, their energies agreed within 0.13 meV per atom in nine of ten, but about one magnetic run in fifty ended in another state."}, "notes": ["A learned potential took the relaxation's first steps, and DFT finished it. No distortion of lower symmetry was looked for, except any that an order of spins or orbitals brings, so the crystal may be unstable against one.", "The hull is built from a list of measured and predicted phases of these elements, in the same method. Most of those were relaxed by a learned potential and then loosely by DFT, which in a few left the potential's cell as it was.", "In our tests the cohesive energies of 22 transition metals missed by 0.4 eV per atom on average, and a compound carries its elements' errors in proportion.", "A label such as Ag1 counts that element's sites, in the structure's order.", "The formation energy is relative to fcc Ag, bcc V and orthorhombic S₈.", "r²SCAN puts Cu's and Ag's filled d levels too high, so such a compound's gap is typically 0.6 to 1.1 eV too narrow, and can close."], "values": {"formation_energy_eV_per_atom": -0.497, "energy_above_hull_meV_per_atom": 0, "cohesive_energy_eV_per_atom": 3.63, "band_gap_eV": 0.82, "gap_is_direct": false, "least_direct_gap_eV": 1.09, "density_g_per_cm3": 4.73, "volume_Å3_per_atom": 22.08, "magnetic_order": "none", "dimensions_of_bonding": 3, "is_polar": true, "nearest_neighbours_Å": {"V–S": 2.15, "Ag–S": 2.5}, "neighbours": {"Ag1": "4 S (1 at 2.51, 2 at 2.54 and 1 at 2.57 Å) [AgS₄ tetrahedron, angles 105 to 115°]", "Ag2": "4 S at 2.50 to 2.56 Å [AgS₄ tetrahedron, angles 100 to 119°]", "V": "4 S (1 at 2.15, 1 at 2.16 and 2 at 2.18 Å) [VS₄ tetrahedron]", "S1": "1 V at 2.16 Å and 3 Ag (1 at 2.51 and 2 at 2.53 Å)", "S2": "1 V at 2.15 Å and 3 Ag (2 at 2.56 and 1 at 2.57 Å)", "S3": "1 V at 2.18 Å and 3 Ag (1 at 2.50 and 2 at 2.54 Å)"}, "shortest_distances_of_other_pairs_Å": {"Ag–Ag": 3.77, "Ag–V": 3.87}, "lowest_mixture_of_other_formulas": [{"formula": "Ag7VS6", "space_group": "Pc", "share_of_atoms": 0.75, "formation_energy_eV_per_atom": -0.33, "structure_is_by_analogy": true}, {"formula": "VS4", "space_group": "C2/c", "share_of_atoms": 0.134, "formation_energy_eV_per_atom": -0.657, "structure_is_from": "the Materials Project"}, {"formula": "V5S8", "space_group": "C2/m", "share_of_atoms": 0.116, "formation_energy_eV_per_atom": -1.2, "structure_is_from": "the Materials Project"}], "energy_above_that_mixture_meV_per_atom": -23}, "structure": {"cell": {"a": 7.736, "b": 6.824, "c": 6.692}, "sites": [["Ag", "2a", 0, 0.1507, 0], ["Ag", "4b", 0.2487, 0.3221, 0.4933], ["V", "2a", 0, 0.8218, 0.5137], ["S", "2a", 0, 0.1193, 0.626], ["S", "2a", 0, 0.8242, 0.1921], ["S", "4b", 0.2309, 0.6716, 0.6204]], "relaxed_in": "r²SCAN", "before_relaxation": {"source": "a calculated one from the Alexandria database", "space_group": "Pmn2_1", "cell": {"a": 7.798, "b": 6.882, "c": 6.721}, "sites": [["Ag", "2a", 0, 0.1503, 0], ["Ag", "4b", 0.2482, 0.3241, 0.4945], ["V", "2a", 0, 0.8227, 0.5133], ["S", "2a", 0, 0.1201, 0.6251], ["S", "2a", 0, 0.8239, 0.1908], ["S", "4b", 0.2309, 0.673, 0.6205]]}}, "notes_on_the_results": {"notes": ["Through its 4 S, each Ag shares corners with 8 Ag (Ag–S–Ag 94 to 110°) and 4 V. Through its 4 S, V shares corners with 12 Ag.", "Another structure of this formula, one built by analogy with a form of Cu₃VS₄, in space group P-43m, lies 31 meV per atom above the crystal.", "The relaxed crystal is itself among the listed phases, one from our own calculations.", "No lower state came from starting with parallel spins.", "The band gap is indirect, from the zone-boundary point k = (0, 0.5, 0) to the zone-boundary point k = (0.5, 0.5, 0.5). The least direct gap lies at the zone-boundary point k = (0, 0.5, 0). Here k is in the reciprocal axes of the conventional cell."]}, "run_times": {"relaxation_and_ground_state": ["The learned potential PET-OMat, first guess at the structure, which DFT may not use (16 atoms): 7 s on 4 vCPUs (Intel Xeon).", "r²SCAN single point, 5 runs (16 atoms): from 11 s (36 k-points, light settings) to 45 s (36 k-points, spin-polarised) on 4 vCPUs (AMD EPYC), summing to 2.6 min.", "r²SCAN relaxation (16 atoms, 54 k-points, 4 steps): 12 s on 16 vCPUs (AMD EPYC).", "r²SCAN single point with band energies, 2 runs (16 atoms, 72 k-points): 14 s (bands at 29 k-points) and 22 s (bands at 93 k-points) on 16 vCPUs (AMD EPYC).", "Together these used 24 vCPU-minutes."]}}